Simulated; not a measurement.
{"formula": "Y3Ag3TeS8", "space_group": "R-3m", "property": "Seebeck coefficient against doping and temperature", "of": {"carriers": "holes"}, "method": {"name": "Boltzmann equation at a constant relaxation time, on HSE06's bands with spin–orbit coupling, as our own script fitted them to its levels and r²SCAN's", "program": "The DFT code and BoltzTraP2 26.3.1", "known_error": "In our only tests with gaps over 1 eV in r²SCAN, on three oxides and TiCoSb, whose gaps reach 2.2 eV, it fell short of all 14 measured coefficients, typically by a third."}, "notes": ["BoltzTraP2 interpolated the bands from 359 k-points that symmetry leaves distinct, and misses further points near the edges by about 2 meV.", "Each mass is that of one parabolic band with as many holes and the same conductivity or Seebeck coefficient.", "The values without an axis are for grains of all orientations side by side.", "While one sign of carrier conducts, the coefficient depends on how the relaxation time changes with energy, and not on its length. The second set of values has scattering in proportion to the density of states, which in doped crystals missed measurements by more, nearly always falling short, and sometimes had the wrong sign.", "The highest power factor is sought among the dopings of 10¹⁷ to 10²¹ per cm³ that give the coefficient the carriers' own sign, and leave the Fermi level within 0.5 eV of the gap.", "Doping only moves the Fermi level in the static crystal's bands, which is crude at 10²¹ per cm³. Phonon drag and polarons are left out, and whether the crystal can be so doped or so heated isn't calculated.", "The remaining notes are on the crystal's structure and ground state.", "r²SCAN puts Cu's and Ag's filled d levels too high, so such a compound's gap is typically 0.6 to 1.1 eV too narrow, and can close."], "structure": {"cell": {"a": 7.95, "c": 18.737}, "sites": [["Ag", "9d", 0.5, 0, 0.5], ["Y", "9e", 0.5, 0, 0], ["Te", "3a", 0, 0, 0], ["S", "6c", 0, 0, 0.2542], ["S", "18h", 0.1614, 0.8386, 0.0786]], "relaxed_in": "r²SCAN", "starting_structure": "a calculated one from the Alexandria database"}, "values": {"net_doping_per_cm3": [1e+18, 1e+19, 1e+20, 1e+21], "seebeck_coefficient_microvolt_per_K": {"300 K": [635, 438, 251, 91], "600 K": [723, 525, 328, 136], "900 K": [759, 561, 363, 166]}, "seebeck_coefficient_with_scattering_by_density_of_states_microvolt_per_K": {"300 K": [541, 346, 171, 99], "600 K": [684, 486, 296, 136], "900 K": [737, 539, 342, 153]}, "seebeck_coefficient_by_axis_microvolt_per_K": {"a": {"300 K": [643, 446, 259, 96], "600 K": [727, 529, 332, 136], "900 K": [759, 560, 362, 162]}, "c": {"300 K": [604, 407, 219, 59], "600 K": [700, 502, 306, 136], "900 K": [763, 565, 369, 190]}}, "conductivity_over_relaxation_time_1e18_per_ohm_m_s": {"300 K": [0.036, 0.36, 3.5, 30], "600 K": [0.032, 0.32, 3.1, 29], "900 K": [0.03, 0.3, 2.9, 28]}, "conductivity_over_relaxation_time_by_axis_1e18_per_ohm_m_s": {"a": {"300 K": [0.043, 0.43, 4.2, 40], "600 K": [0.04, 0.4, 4.0, 38], "900 K": [0.038, 0.38, 3.8, 36]}, "c": {"300 K": [0.021, 0.21, 1.9, 12], "600 K": [0.015, 0.14, 1.4, 11], "900 K": [0.013, 0.13, 1.3, 12]}}, "fermi_level_below_the_valence_band_top_eV": {"300 K": [-0.12, -0.06, 0.01, 0.11], "600 K": [-0.3, -0.18, -0.06, 0.09], "900 K": [-0.5, -0.33, -0.14, 0.07]}, "conductivity_mass_in_electron_masses": {"300 K": [0.79, 0.79, 0.81, 0.92], "600 K": [0.89, 0.89, 0.9, 0.96], "900 K": [0.95, 0.95, 0.96, 1.0]}, "seebeck_mass_in_electron_masses": {"300 K": [3.0, 3.0, 3.2, 3.2], "600 K": [3.0, 3.0, 2.9, 2.7], "900 K": [2.6, 2.6, 2.6, 2.4]}, "highest_power_factor_over_relaxation_time_1e10_W_per_m_K2_s": {"300 K": 31, "600 K": 57, "900 K": 78}, "doping_at_that_power_factor_per_cm3": {"300 K": 5e+20, "600 K": 7e+20, "900 K": 9e+20}, "seebeck_coefficient_at_that_power_factor_microvolt_per_K": {"300 K": 143, "600 K": 171, "900 K": 176}, "gap_of_these_bands_eV": 2.16}, "ground_state": {"method": "r²SCAN", "program": "dft", "energy_above_hull_meV_per_atom": 51, "magnetic_order": "none"}, "notes_on_the_results": {"notes": ["The bands are r²SCAN's, corrected by a fit to HSE06's own levels at 58 k-points. Near the edges the fit misses a point that is left out of it by about 22 meV, on average.", "The bands have a gap of 2.16 eV, against a gap of 1.60 eV in r²SCAN with spin–orbit coupling.", "Within 0.3 eV of their top, the valence bands have maxima at the zone-boundary point k = (0.5, 0, 0.5) (3 valleys). Here k is in the reciprocal axes of the conventional cell. Near the valence band's top the fit misses one of HSE06's own levels by 108 meV, so a valley there may be only the fit's, and the holes' masses and coefficients may be well off. Valleys with a barrier of under 15 meV between them count as one."]}, "run_times": {"this_property": ["r²SCAN+SOC single point with band energies, 8 runs (15 atoms, 3×3×3 k-mesh): from 5 s (bands at 4 k-points) to 29 s (bands at 86 k-points) on 16 vCPUs, summing to 2.5 min.", "Gaussian-process model of a hybrid's correction to the bands, 5 runs: 1 to 3 s each on 4 vCPUs (Intel Xeon), summing to 10 s.", "HSE06+SOC single point with band energies, 5 runs (15 atoms, 16 k-points, light settings): from 1.8 min (bands at 9 k-points) to 3.1 min (bands at 12 k-points) on 32 vCPUs (Intel Xeon), summing to 13 min.", "BoltzTraP2, band interpolation and Boltzmann transport (15 atoms, 13 bands, 359 irreducible k-points): 3 s on 4 vCPUs (Intel Xeon).", "BoltzTraP2, band interpolation and search for valleys (15 atoms, 13 bands, 359 irreducible k-points): 2 s on 4 vCPUs (Intel Xeon).", "Together these used 7.4 vCPU-hours."]}}